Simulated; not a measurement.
{"formula": "LiGdAuAl", "space_group": "F-43m", "property": "a calculation that gave no result", "of": {"calculation": "magnetocrystalline anisotropy", "settings": {"functional": "r2SCAN", "self-consistent": true}}, "method": {"name": "magnetocrystalline anisotropy, for the crystal as relaxed in r²SCAN", "program": "dft"}, "notes": ["The remaining notes are on the crystal's structure and ground state.", "In an intermetallic compound, boride, carbide or silicide of a transition metal, the gap in r²SCAN can be too wide as well as too narrow.", "r²SCAN can choose the wrong magnetic order, or give one to a crystal that really has none."], "structure": {"cell": {"a": 6.712}, "sites": [["Li", "4a", 0, 0, 0], ["Gd", "4c", 0.25, 0.25, 0.25], ["Au", "4b", 0.5, 0.5, 0.5], ["Al", "4d", 0.75, 0.75, 0.75]], "relaxed_in": "r²SCAN", "starting_structure": "a calculated one from the Alexandria database"}, "ground_state": {"method": "r²SCAN", "program": "dft", "energy_above_hull_meV_per_atom": 11, "magnetic_order": "antiferromagnetic"}, "notes_on_the_results": {"notes": ["The anisotropy is not settled, since the spins' response to spin–orbit coupling comes out unstable. An unstable response may be the method's fault, or the calculated collinear order may be no minimum."]}, "run_times": {"this_calculation": ["r²SCAN single point with force-theorem magnetic anisotropy, stopped by an error, 3 runs (16 atoms, 75 k-points, spin-polarised): 61 to 79 s each on 16 vCPUs (Intel Xeon), summing to 3.6 min."]}}